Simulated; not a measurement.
{"formula": "C6H4CuN4O2", "space_group": "P2_1/c", "property": "Bader charges", "method": {"name": "r²SCAN+rVV10, with Bader's analysis of the density", "program": "our DFT code", "known_error": "In our tests on over 100 crystals, our DFT code's and VASP's mean charges of an element differed by 0.01 e in the median, and by about 0.3 e at most, in perchlorates, where our DFT code's match a calculation with all the electrons."}, "notes": ["Sites are numbered by element in the order of the structure's list, and are given only where an element's atoms differ by 0.05 e or more.", "A Bader charge is not an oxidation state: in a salt it's usually smaller, and in an alloy it also counts how the atoms share the space.", "Our own script averages the atoms' charges, and gives any maximum of the density on a bond between two like atoms of a non-metal or metalloid to those atoms.", "The remaining notes are on the crystal's structure and ground state.", "r²SCAN makes azides too stable beside N₂. So an azide can seem stable though the real one would release energy by giving off N₂.", "Without a U, the gap in r²SCAN+rVV10 of a compound with moments on an open d shell can be several times too narrow.", "r²SCAN+rVV10 can choose the wrong magnetic order, or give one to a crystal that really has none."], "caution": "The crystal's structure or ground state is in some doubt; see the notes after the results.", "values": {"mean_charges_e": {"Cu": 1.18, "C": 0.47, "O": -1.24, "N": -0.49, "H": 0.11}, "charges_of_unlike_sites_e": {"C1": 0.0, "C2": 0.0, "C3": 0.53, "C4": 0.54, "C5": 0.01, "C6": 1.74, "O1": -1.27, "O2": -1.22, "N1": -1.32, "N2": -0.41, "N3": -0.21, "N4": -0.02, "H1": 0.11, "H2": 0.09, "H3": 0.09, "H4": 0.14}, "mean_basin_volumes_Å3": {"Cu": 11.2, "C": 9.0, "O": 15.1, "N": 13.7, "H": 6.1}}, "structure": {"cell": {"a": 4.813, "b": 13.8, "c": 11.606, "beta": 114.17}, "sites": [["Cu", "4e", 0.0845, 0.091, 0.4426], ["C", "4e", 0.0078, 0.6581, 0.471], ["C", "4e", 0.1774, 0.0842, 0.1008], ["C", "4e", 0.1903, 0.0675, 0.2203], ["C", "4e", 0.1549, 0.6903, 0.3012], ["C", "4e", 0.1798, 0.7115, 0.4221], ["C", "4e", 0.3845, 0.7092, 0.9986], ["O", "4e", 0.3327, 0.6723, 0.0857], ["O", "4e", 0.4002, 0.1852, 0.5329], ["N", "4e", 0.0296, 0.1204, 0.2686], ["N", "4e", 0.1043, 0.041, 0.6073], ["N", "4e", 0.2089, 0.0791, 0.7095], ["N", "4e", 0.3075, 0.114, 0.8079], ["H", "4e", 0.0223, 0.6738, 0.5646], ["H", "4e", 0.3111, 0.04, 0.0655], ["H", "4e", 0.3338, 0.0117, 0.2814], ["H", "4e", 0.2845, 0.7295, 0.259]], "relaxed_in": "r²SCAN+rVV10", "starting_structure": "a measured one from the Crystallography Open Database"}, "ground_state": {"method": "r²SCAN+rVV10", "program": "our DFT code", "energy_above_hull_meV_per_atom": 313, "magnetic_order": "antiferromagnetic", "kind_of_order_is_decided_in_this_method": false}, "notes_on_the_results": {"notes": ["The remaining notes are on the crystal's structure and ground state.", "The magnetic order is undecided, since the lowest states are too close to rank with confidence.", "The gap depends on the order: in r²SCAN+rVV10 and on the same k-points, another state, with a net moment of 1.0 μB per formula unit, has a gap that is 0.06 eV narrower."]}, "run_times": {"this_property": ["Our DFT code, r²SCAN+rVV10 single point with Bader charges (68 atoms, 56 k-points, spin-polarised): 3.0 min on 16 vCPUs (AMD EPYC)."]}}